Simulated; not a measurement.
{"formula": "SnTeSe", "space_group": "C2/m", "property": "infrared spectrum", "method": {"name": "r²SCAN+rVV10, from the harmonic vibrations at Γ and the Born charges, with the response to a field in r²SCAN", "program": "dft", "known_error": "In our tests of r²SCAN on 200 measured infrared and Raman lines of 41 crystals, half of the frequencies were within 1.6% and nine in ten within 7%, soft ones worst, but no intensity was compared with a measurement."}, "notes": ["By symmetry, the optical modes are 6Ag + 3Bg, seen in Raman spectra alone; and 2Au + 4Bu, seen in infrared spectra alone.", "Only a few kinds of bond are examined in naming a mode's motion, so it may also stretch others.", "The lines are at their harmonic, transverse frequencies. Stability away from Γ wasn't calculated. Intensities are areas, averaged over directions and for a mole of the formula as it's written. A relative one has the largest as 100, and is null where symmetry forbids the line. Brackets give the direction of the field that is absorbed. Only the main shares of the kinetic energy are given."], "caution": "Some of these results are doubtful; see the notes after them.", "structure": {"cell": {"a": 14.709, "b": 3.996, "c": 6.862, "beta": 118.46}, "sites": [["Sn", "4i", 0.2519, 0, 0.2457], ["Te", "4i", 0.1119, 0, 0.4384], ["Se", "4i", 0.3684, 0, 0.0366]], "relaxed_in": "r²SCAN+rVV10", "starting_structure": "a calculated one from the Alexandria database"}, "values": {"infrared_active_lines": 6, "strongest_line_cm-1": null}, "ground_state": {"method": "r²SCAN+rVV10", "program": "dft", "energy_above_hull_meV_per_atom": 40, "magnetic_order": "none"}, "notes_on_the_results": {"notes": ["In r²SCAN+rVV10 the gap is only 0.05 eV, under our limit of 0.1 eV, below which the response to a field may not be converged. So the spectrum's numbers are only as calculated, and none but the number of lines counts as a value.", "The Born charges, as means over directions and each element's atoms, are 4.31 for Sn, −2.08 for Te and −2.23 for Se. A line's dipole needn't follow from the mean Born charges, since their principal values run from 2.38 to 5.29 for Sn, from −2.74 to −1.20 for Te and from −3.00 to −1.17 for Se.", "The highest longitudinal wave lies at 228 cm⁻¹.", "Spin–orbit coupling closes the gap in r²SCAN+rVV10, so these values, which leave it out, may be far off.", "The remaining notes are on the crystal's structure and ground state.", "In r²SCAN+rVV10, a gap as narrow as this crystal's is often half the real one, or less.", "Spin–orbit coupling takes the ground state's density of states at the Fermi level from 0.00 to 0.06 per eV per atom."]}, "run_times": {"this_property": ["r²SCAN+rVV10 finite-difference Γ-point phonons with their ground state (6 atoms, 240 k-points): 44 s on 16 vCPUs (AMD EPYC).", "r²SCAN DFPT permittivity and Born charges with their ground state (6 atoms, 240 k-points, further k-points of its own for the field's response): 52 s on 16 vCPUs (AMD EPYC).", "Together these used 26 vCPU-minutes."]}}